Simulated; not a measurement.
{"formula": "KCu2H3S2O10", "space_group": "C2/m", "property": "relaxed structure and formation energy", "method": {"name": "r²SCAN", "program": "dft", "known_error": "On oxides and halides in our tests, it missed measured formation enthalpies by 0.07 eV per atom and volumes by 1% on average. Its competing phases and elements may have used any of our builds. Put on one zero, their energies agreed within 0.13 meV per atom in nine of ten, but about one magnetic run in fifty ended in another state."}, "notes": ["The hull is built from a list of measured and predicted phases of these elements, in the same method. Most of those were relaxed by a learned potential and then loosely by DFT, which in a few left the potential's cell as it was.", "In our tests the cohesive energies of 22 transition metals missed by 0.4 eV per atom on average, and a compound carries its elements' errors in proportion.", "A label such as H1 counts that element's sites, in the structure's order.", "r²SCAN can choose the wrong magnetic order, or give one to a crystal that really has none."], "caution": "Some of these results are doubtful; see the notes after them.", "structure": {"cell": {"a": 8.958, "b": 6.248, "c": 7.71, "beta": 118.23}, "sites": [["K", "2a", 0, 0, 0], ["Cu", "4f", 0.25, 0.25, 0.5], ["H", "2c", 0, 0, 0.5], ["H", "4i", 0.202, 0, 0.7152], ["S", "4i", 0.4211, 0, 0.2115], ["O", "4i", 0.1531, 0, 0.5718], ["O", "4i", 0.3138, 0, 0.9993], ["O", "4i", 0.318, 0, 0.315], ["O", "8j", 0.031, 0.3041, 0.2699]], "relaxed_in": "r²SCAN", "before_relaxation": {"source": "a calculated one from the Materials Cloud three-dimensional crystals database, as copied in the data set Massive Atomic Diversity", "space_group": "C2/m", "cell": {"a": 8.998, "b": 6.268, "c": 7.646, "beta": 119.27}, "sites": [["K", "2a", 0, 0, 0], ["Cu", "4f", 0.25, 0.25, 0.5], ["H", "2c", 0, 0, 0.5], ["H", "4i", 0.209, 0, 0.7213], ["S", "4i", 0.4195, 0, 0.207], ["O", "4i", 0.1546, 0, 0.5718], ["O", "4i", 0.3069, 0, 0.9893], ["O", "4i", 0.3192, 0, 0.3138], ["O", "8j", 0.0303, 0.3033, 0.2641]]}}, "values": {"formation_energy_eV_per_atom": -1.346, "energy_above_hull_meV_per_atom": 0, "cohesive_energy_eV_per_atom": 4.12, "band_gap_eV": 1.51, "gap_is_direct": false, "least_direct_gap_eV": 1.59, "density_g_per_cm3": 3.44, "volume_Å3_per_atom": 10.56, "magnetic_order": "antiferromagnetic", "kind_of_order_is_decided_in_this_method": true, "net_moment_μB_per_formula_unit": 0.0, "dimensions_of_bonding": 3, "is_polar": false, "nearest_neighbours_Å": {"H–O": 0.98, "S–O": 1.45, "Cu–O": 1.95, "K–O": 2.73}, "neighbours": {"K": "8 O (6 at 2.73 and 2 at 2.81 Å) [4 more O at 3.54 Å]", "Cu": "6 O (2 at 1.95, 2 at 1.99 and 2 at 2.38 Å) [CuO₆ octahedron, uneven bonds, angles 85 to 95°]", "H1": "2 O at 1.21 Å (180° apart)", "H2": "1 O at 0.98 Å, facing 1 O at 1.93 Å (O–H···O 176°)", "S": "4 O (1 at 1.45, 1 at 1.48 and 2 at 1.50 Å)", "O1": "2 H at 0.98 and 1.21 Å (109° apart) and 2 Cu at 1.99 Å (Cu–O–Cu 104°)", "O2": "1 S at 1.45 Å and 1 K at 2.81 Å", "O3": "1 S at 1.48 Å, 2 Cu at 2.38 Å and 1 K at 2.73 Å", "O4": "1 S at 1.50 Å, 1 Cu at 1.95 Å (S–O–Cu 130°) and 1 K at 2.73 Å"}, "shortest_distances_of_other_pairs_Å": {"Cu–Cu": 3.12, "K–Cu": 3.76}, "lowest_mixture_of_other_formulas": [{"formula": "K2Cu3O(SO4)3", "space_group": "C2/c", "share_of_atoms": 0.583, "formation_energy_eV_per_atom": -1.475, "structure_is_from": "the Materials Project"}, {"formula": "CuSO4·3H2O", "space_group": "Cc", "share_of_atoms": 0.417, "formation_energy_eV_per_atom": -1.135, "structure_is_from": "the Materials Project"}], "energy_above_that_mixture_meV_per_atom": -12}, "notes_on_the_results": {"notes": ["A learned potential took the relaxation's first steps, and DFT finished it. Its relaxation looked for no distortion of lower symmetry, except any that an order of spins or orbitals brings. A separate calculation of its harmonic phonons, in the same method, gave an imaginary mode. That may mean that the crystal would distort at 0 K, but in a metal or a magnet it can also be only an error of that calculation. These values are for the structure as given.", "Through its 6 O, Cu shares edges with 2 Cu, and corners with 4 S. Through its 4 O, S shares corners with 4 Cu. That count leaves out K.", "The formation energy is relative to bcc K, fcc Cu, H₂ molecules, orthorhombic S₈ and O₂ molecules.", "Another structure of this formula, one from the Materials Project in space group Cm, lies 1 meV per atom below the crystal, which counts as a tie, and has nearly the same volume.", "In rougher runs, whose k-points may differ, another magnetic order lies only 2.0 meV per Cu above the one that is given, and has a gap in r²SCAN that is about 0.3 eV narrower.", "The band gap is indirect, from the zone-boundary point k = (0, 0, 0.5) to a point near k = (0.15, 0.61, −0.41). The least direct gap lies at the zone-boundary point k = (0, 0, 0.5). Here k is in the reciprocal axes of the conventional cell.", "Without a U, the gap in r²SCAN of a compound with moments on an open d shell can be several times too narrow."]}, "run_times": {"relaxation_and_ground_state": ["r²SCAN single point, 7 runs (18 atoms): from 7 s (60 k-points, light settings) to 20 s (60 k-points, spin-polarised) on 4 vCPUs (AMD EPYC), summing to 81 s.", "r²SCAN single point, 11 runs (spin-polarised): from 5 s (36 atoms, 30 k-points, light settings) to 22 s (18 atoms, 245 k-points) on 16 vCPUs (AMD EPYC), summing to 1.8 min.", "r²SCAN relaxation (18 atoms, 60 k-points, spin-polarised, 7 steps): 10 s on 16 vCPUs (AMD EPYC).", "r²SCAN single point with band energies, 3 runs (18 atoms, 245 k-points, spin-polarised): from 20 s (bands at 17 k-points) to 36 s (bands at 215 k-points) on 16 vCPUs (AMD EPYC), summing to 86 s.", "Together these used 60 vCPU-minutes."]}}